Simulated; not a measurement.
{"formula": "Ba3ZnSb2O9", "space_group": "P6_3/mmc", "property": "Seebeck coefficient against doping and temperature", "of": {"carriers": "holes"}, "method": {"name": "Boltzmann equation at a constant relaxation time, on r²SCAN's bands with spin–orbit coupling", "program": "The DFT code and BoltzTraP2 26.3.1", "known_error": "In our only tests with gaps over 1 eV in r²SCAN, on three oxides and TiCoSb, whose gaps reach 2.2 eV, it fell short of all 14 measured coefficients, typically by a third. Our checks add no k-points between the lines that a note describes, so a value can occasionally be off by several times what they show, above all where many bands cross near an edge, as in a supercell."}, "notes": ["Each mass is that of one parabolic band with as many holes and the same conductivity or Seebeck coefficient.", "The values without an axis are for grains of all orientations side by side.", "While one sign of carrier conducts, the coefficient depends on how the relaxation time changes with energy, and not on its length. The second set of values has scattering in proportion to the density of states, which in doped crystals missed measurements by more, nearly always falling short, and sometimes had the wrong sign.", "Doping only moves the Fermi level in the static crystal's bands, which is crude at 10²¹ per cm³. Phonon drag and polarons are left out, and whether the crystal can be so doped or so heated isn't calculated.", "The remaining notes are on the crystal's structure and ground state.", "The gap in r²SCAN is typically 20 to 30% too narrow, by our tests."], "caution": "Some of these results are doubtful; see the notes after them.", "structure": {"cell": {"a": 5.865, "c": 14.493}, "sites": [["Ba", "2b", 0, 0, 0.25], ["Ba", "4f", "1/3", "2/3", 0.088], ["Zn", "2a", 0, 0, 0], ["Sb", "4f", "1/3", "2/3", 0.6516], ["O", "6h", 0.5185, 0.037, 0.25], ["O", "12k", 0.1693, 0.3386, 0.5841]], "relaxed_in": "r²SCAN", "starting_structure": "a measured one from the Crystallography Open Database"}, "values": {"net_doping_per_cm3": [1e+18, 1e+19, 1e+20, 1e+21], "seebeck_coefficient_microvolt_per_K": {"300 K": [712, 514, 323, 147], "600 K": [792, 594, 396, 201], "900 K": [830, 632, 434, 236]}, "seebeck_coefficient_with_scattering_by_density_of_states_microvolt_per_K": {"300 K": [565, 368, 184, 79], "600 K": [709, 511, 316, 144], "900 K": [772, 574, 377, 187]}, "seebeck_coefficient_by_axis_microvolt_per_K": {"a": {"300 K": [712, 515, 324, 147], "600 K": [793, 595, 397, 201], "900 K": [831, 632, 434, 237]}, "c": {"300 K": [710, 512, 321, 145], "600 K": [790, 592, 394, 199], "900 K": [828, 630, 432, 234]}}, "conductivity_over_relaxation_time_1e18_per_ohm_m_s": {"300 K": [0.012, 0.12, 1.2, 10], "600 K": [0.0087, 0.087, 0.86, 8.0], "900 K": [0.0066, 0.066, 0.65, 6.2]}, "conductivity_over_relaxation_time_by_axis_1e18_per_ohm_m_s": {"a": {"300 K": [0.014, 0.14, 1.4, 12], "600 K": [0.01, 0.1, 1.0, 9.4], "900 K": [0.0077, 0.077, 0.77, 7.2]}, "c": {"300 K": [0.008, 0.079, 0.78, 6.7], "600 K": [0.0057, 0.057, 0.57, 5.2], "900 K": [0.0043, 0.043, 0.43, 4.0]}}, "fermi_level_below_the_valence_band_top_eV": {"300 K": [-0.13, -0.07, -0.01, 0.07], "600 K": [-0.34, -0.23, -0.1, 0.03], "900 K": [-0.58, -0.4, -0.22, -0.03]}, "conductivity_mass_in_electron_masses": {"300 K": [2.4, 2.4, 2.4, 2.7], "600 K": [3.2, 3.2, 3.3, 3.5], "900 K": [4.3, 4.3, 4.3, 4.6]}, "seebeck_mass_in_electron_masses": {"300 K": [5.4, 5.5, 5.7, 5.9], "600 K": [5.1, 5.1, 5.0, 4.8], "900 K": [4.5, 4.5, 4.5, 4.4]}, "highest_power_factor_over_relaxation_time_1e10_W_per_m_K2_s": {"300 K": 23, "600 K": 32, "900 K": 34}, "doping_at_that_power_factor_per_cm3": {"300 K": 8e+20, "600 K": 1e+21, "900 K": 1e+21}, "seebeck_coefficient_at_that_power_factor_microvolt_per_K": {"300 K": 167, "600 K": 201, "900 K": 236}, "gap_of_these_bands_eV": 3.09}, "ground_state": {"method": "r²SCAN", "program": "dft", "energy_above_hull_meV_per_atom": 0, "magnetic_order": "none"}, "notes_on_the_results": {"notes": ["The bands have a gap of 3.09 eV, against a gap of 3.08 eV without spin–orbit coupling.", "The sums count the calculated bands' states within 1.2 eV of the band edges, with BoltzTraP2's limit on the Fermi function's argument (fd._FD_XMAX) set to 60. For the second set, our script finds the mean squared velocity at each energy in bins of 0.005 meV, on up to eight randomly shifted k-meshes.", "BoltzTraP2 interpolated the bands from 133 k-points that symmetry leaves distinct, and misses further points near the edges by about 1 meV. The crystal's lattice planes lie up to 14.5 Å apart, so each k-point near a band edge was put on a line of 12 across the zone, at right angles to those planes. As a check, the sums were repeated with lines of half as many, and with a Fourier series that is smoother from one line to the next, each time with other random shifts. That changes the given tables of Seebeck coefficients and conductivities by 5% or less, with a coefficient's size taken as at least 86 μV/K and at most 500.", "The highest power factor is sought among the dopings of 10¹⁷ to 10²¹ per cm³ that give the coefficient the carriers' own sign, and leave the Fermi level within 0.5 eV of the gap. At 600 and 900 K it is still rising at one of those limits."]}, "run_times": {"this_property": ["r²SCAN+SOC single point with band energies, 3 runs (30 atoms, 32 k-points): from 18 s (bands at 6 k-points) to 66 s (bands at 64 k-points) on 16 vCPUs (AMD EPYC), summing to 1.9 min.", "r²SCAN+SOC single point with band energies (30 atoms, 32 k-points, bands at 81 k-points): 76 s on 16 vCPUs (Intel Xeon).", "BoltzTraP2, band interpolation and Boltzmann transport, 3 runs (30 atoms, 27 bands): from 22 s (82 irreducible k-points) to 25 s (133 irreducible k-points) on 4 vCPUs (AMD EPYC), summing to 70 s.", "Together these used 55 vCPU-minutes."]}}